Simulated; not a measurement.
{"formula": "NaScCl4", "space_group": "Pbcn", "property": "band gap under pressure", "method": {"name": "r²SCAN+rVV10, from cells of slightly less and more volume with the shape and atoms relaxed, at 0 K", "program": "dft", "known_error": "In our tests of r²SCAN on nine mostly stiff crystals without moments, the gap's dE/d ln V was on average 1.0 eV from the measured one and its dE/dP 7 meV per GPa, though a soft crystal's error per GPa can be many times that."}, "notes": ["The remaining notes are on the crystal's structure and ground state.", "The gap of a halide in r²SCAN+rVV10 is typically 25 to 35% too narrow, by our tests."], "caution": "Some of these results are doubtful; see the notes after them.", "structure": {"cell": {"a": 6.092, "b": 15.35, "c": 6.347}, "sites": [["Na", "4c", 0, 0.1797, 0.25], ["Sc", "4c", 0, 0.4289, 0.25], ["Cl", "8d", 0.2298, 0.4498, 0.574], ["Cl", "8d", 0.239, 0.3205, 0.1038]], "relaxed_in": "r²SCAN+rVV10", "starting_structure": "a measured one from the Crystallography Open Database"}, "values": {"gap_slope_with_pressure_meV_per_GPa": -22.5, "gap_slope_with_log_volume_eV": 0.52, "least_direct_gap_slope_with_log_volume_eV": 0.27, "hydrostatic_bulk_modulus_GPa": 23.0}, "ground_state": {"method": "r²SCAN+rVV10", "program": "dft", "energy_above_hull_meV_per_atom": 1, "band_gap_eV": 4.22, "magnetic_order": "none"}, "notes_on_the_results": {"notes": ["With 2% less and more volume (steps of 0.02 in ln V), and the shape and atoms relaxed, the pressure changes by +0.49 and −0.43 GPa, which is a bulk modulus of 23.0 GPa. Each 1% of volume changes a by 0.56%, b by 0.28% and c by 0.16%.", "The r²SCAN+rVV10 gap changes by −11 meV when squeezed and by +10 meV when stretched, so dE/d ln V is 0.52 eV and dE/dP is −22.5 meV per GPa.", "The least direct gap changes by −6 meV when squeezed and by +5 meV when stretched, so its dE/d ln V is 0.27 eV and its dE/dP is −11.7 meV per GPa.", "A slope of under 1 eV in the volume is within the method's error, so even its sign is unsure.", "The remaining notes are on the crystal's structure and ground state.", "Learned potentials relaxed some other structures of this formula and put them higher, and DFT didn't calculate them, so one may still be lower."]}, "run_times": {"this_property": ["r²SCAN+rVV10 relaxation in a fixed cell, 8 runs (24 atoms, 72 k-points): from 18 s (1 step) to 66 s (5 steps) on 16 vCPUs (Intel Xeon), summing to 5.6 min.", "r²SCAN+rVV10 single point with band energies, 3 runs (24 atoms, 18 k-points, bands at 28 k-points): 13 to 19 s each on 16 vCPUs (Intel Xeon), summing to 45 s.", "Together these used 1.7 vCPU-hours."]}}